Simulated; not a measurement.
{"step": "a step that breaks N122–Ga136, Ga149–F267 and O152–H268 and forms Ga136–H268, Ga141–F267 and Ga149–O152, which the search gave in place of Ga• + HF → Ga–F + H", "site": "a dangling bond on Ga, backed by three N", "place": "0.7 Å into the GaN from interface 1, the Ga face, (0001), of GaN under SiO₂", "stack": "SiO₂ on the polar faces of GaN", "model": "The clean cell has 266 atoms and is 11.5 × 11.5 Å in the plane. It repeats 12 Å of GaN and 13 Å of amorphous SiO₂, with no vacuum. In the plane the GaN has r²SCAN's lattice constant (a = 3.184 Å). The film is one small, fully bonded network of about 2.3 g/cm³, which stands in for the glass. Interface 1 has 12 Ga–O bonds to the film. Interface 2 has seven N–Si and four N–Ga bonds to the film, with four Ga atoms in the film beside it. Both faces' bonding was chosen by counting electrons, to fill every bond and to offset the crystal's polarisation. The cell has one threefold Ga atom and three threefold O atoms. The cell is one of 48 networks that were annealed by switching bonds under a model of springs, with six H atoms on chosen sorts of site. The learned potential PET-MAD relaxed the lowest, and r²SCAN chose among eight for a low energy, a clean gap, a small field in the channel and a usual density. The cell was aged until 47 anneals and pushes with PET-MAD proposed nothing that r²SCAN put 0.01 eV lower. r²SCAN then relaxed its atoms and its period. A real interface has many local structures, and this is only one.", "method": "Plane-wave PAW DFT in our DFT code, with waves that fade out about a cutoff of 510 eV and end at 561, the one k-point (¼, ¼, ¼) and 0.01 eV of Gaussian smearing. A model of springs sketched routes for this step, with its possible partners and the sides from which they meet. PET-MAD and another learned potential followed those, and proposed 3 routes. The meta-GGA r²SCAN took a single point at each one's top, and relaxed the ends of each, with all atoms free in a fixed lattice. It ran a climbing-image nudged elastic band of five inner images on 1 of them. The screened hybrid HSE06 then relaxed that route's ends and band again. The values in the double range-separated hybrid HISS and the long-range corrected hybrid LC-ωPBE are single points on HSE06's structures. The values in r²SCAN+rVV10 and the GGA RPBE are single points on r²SCAN's structures. The periodic images of each stage's fitted dipole are removed by this study's own model of layered dielectrics. Every functional's start, top and end were solved with a search for lower electronic states. This is one step at one site of one model, and another mechanism can be lower. The energies have no vibrations, tunnelling or temperature.", "known_errors": "Against 10 measured activation energies of H₂'s reaction with dangling bonds and of the H's loss, with zero-point terms, HSE06 was 0.35 eV off on average (16% of their size). That missed our marks, but beat predicting no change between like cases. The others' mean misses were: HISS 0.36 eV (17%), r²SCAN 0.39 eV (18%). At the Si and Ge of a channel, its barriers counted from H₂ in the gas were on average 0.33 eV too low (21%), and its energies to free an H atom 0.48 eV too high (18%). Some of the measured barriers count from H₂ dissolved in the oxide, which could move that first error by 0.1 eV (6%) either way. Those are all in Si, SiGe, SiC or SiO₂, and no other material's, passivant's or step's energy was checked. In 162 cases drawn at random, a wider search from another seed found a top over 0.1 eV lower in r²SCAN for 11, by up to 1.05 eV (65% of its barrier). In 124 cases, VASP's r²SCAN barrier on the same structures differed by 0.01 eV on average (0.9%). A site alone was relaxed once from the clean stack's structure, with no search for lower forms. ", "notes": ["The path was begun for the named step, so a more direct one between these ends can be much lower.", "In HSE06 and r²SCAN the step between the relaxed ends differs from its name, as F267–H268 is parted at both ends.", "In HSE06 and r²SCAN the H that is given off ends bonded to Ga136, and not as a free atom.", "In HSE06 the path from the end has to climb at least 0.94 eV out of a well past the top, which is more than its barrier. So no rate is given that way.", "In HSE06 the path passes a well of at least 0.94 eV, so it is more than one step, and only one of its tops was climbed.", "In r²SCAN the path passes a well of at least 0.46 eV, so it is more than one step, and only one of its tops was climbed."], "conventions": "The reaction energy is the end's less the start's. Each is this route's own local minimum, with the reactants or the products side by side, and their lowest form can lie well under it. Atoms keep their numbers in the clean stack, but for added ones and the site's own H, which follow those, and z runs across the layers. Each near atom is given in one periodic image, so a bond may cross the cell's edge. An IAO charge is an atom's charge in our DFT code's intrinsic atomic orbitals.", "bonds_in_HSE06": {"broken": ["N122–Ga136", "Ga149–F267", "O152–H268"], "formed": ["Ga136–H268", "Ga141–F267", "Ga149–O152"]}, "barrier_eV": {"HSE06": 1.94, "HISS": 2.02, "LC-ωPBE": 1.97, "r²SCAN": 1.8, "r²SCAN+rVV10": 1.77, "RPBE": 1.94}, "reverse_barrier_eV": {"HSE06": 0.57, "HISS": 0.73, "LC-ωPBE": 0.68, "r²SCAN": 0.61, "r²SCAN+rVV10": 0.59, "RPBE": 0.52}, "reaction_energy_eV": {"HSE06": 1.37, "HISS": 1.28, "LC-ωPBE": 1.29, "r²SCAN": 1.19, "r²SCAN+rVV10": 1.19, "RPBE": 1.41}, "eV over the neutral dangling bond alone and HF in the gas": {"start": {"HSE06": -1.13, "HISS": -1.35, "LC-ωPBE": -1.34, "r²SCAN": -1.34, "r²SCAN+rVV10": -1.5, "RPBE": -0.64}, "top": {"HSE06": 0.8, "HISS": 0.67, "LC-ωPBE": 0.62, "r²SCAN": 0.45, "r²SCAN+rVV10": 0.28, "RPBE": 1.3}, "end": {"HSE06": 0.24, "HISS": -0.07, "LC-ωPBE": -0.05, "r²SCAN": -0.15, "r²SCAN+rVV10": -0.31, "RPBE": 0.78}}, "eV over the neutral passivated site alone and a free H atom": {"start": {"HSE06": -1.87, "HISS": -1.91, "LC-ωPBE": -1.84, "r²SCAN": -1.95, "r²SCAN+rVV10": -2.0, "RPBE": -1.81}, "top": {"HSE06": 0.07, "HISS": 0.11, "LC-ωPBE": 0.12, "r²SCAN": -0.15, "r²SCAN+rVV10": -0.22, "RPBE": 0.12}, "end": {"HSE06": -0.5, "HISS": -0.63, "LC-ωPBE": -0.55, "r²SCAN": -0.76, "r²SCAN+rVV10": -0.81, "RPBE": -0.4}}, "reaction_energy_between_the_separated_parts_eV": {"HSE06": 0.74, "HISS": 0.56, "LC-ωPBE": 0.5, "r²SCAN": 0.6, "r²SCAN+rVV10": 0.5, "RPBE": 1.18}, "agreement_of_the_functionals": {"spread_of_the_barrier": "0.25 eV, or 13% of HSE06's barrier", "all_give_the_reaction_energy_one_sign": true}, "paths": {"HSE06": {"distance_along_it_angstrom": [0.0, 1.98, 4.67, 7.08, 9.78, 11.92, 14.02], "uncorrected_energy_eV": [0.0, 1.45, 0.51, 1.07, 1.12, 1.94, 1.37], "lengths_angstrom": {"N122–Ga136": [1.97, 1.97, 1.97, 1.97, 1.98, 1.97, 2.78], "Ga136–H268": [4.93, 4.64, 5.36, 4.91, 4.16, 3.19, 1.55], "Ga141–F267": [3.33, 3.52, 3.45, 2.19, 1.77, 1.76, 1.76], "Ga149–O152": [3.26, 3.27, 3.26, 2.55, 2.01, 1.99, 2.07], "Ga149–F267": [1.78, 1.76, 1.76, 1.93, 3.16, 3.32, 3.38], "O152–H268": [0.98, 2.22, 1.97, 1.98, 2.33, 2.4, 3.89], "F267–H268": [2.15, 3.7, 2.45, 2.14, 2.0, 2.74, 4.32]}}, "r²SCAN": {"distance_along_it_angstrom": [0.0, 2.12, 4.58, 7.34, 9.42, 11.03, 12.57], "uncorrected_energy_eV": [0.0, 1.17, 0.71, 1.07, 1.8, 1.72, 1.19], "lengths_angstrom": {"N122–Ga136": [1.97, 1.98, 1.97, 1.98, 1.97, 2.01, 2.77], "Ga136–H268": [4.93, 4.68, 5.13, 4.34, 3.39, 2.24, 1.54], "Ga141–F267": [3.33, 3.59, 2.74, 1.81, 1.77, 1.76, 1.76], "Ga149–O152": [3.26, 3.27, 3.04, 2.02, 1.98, 2.03, 2.07], "Ga149–F267": [1.78, 1.76, 1.82, 2.63, 3.31, 3.34, 3.39], "O152–H268": [0.98, 2.32, 1.89, 2.2, 2.45, 2.84, 3.9], "F267–H268": [2.16, 3.84, 2.18, 2.24, 2.47, 3.92, 4.34]}}}, "hydrogen's_vibrations_in_r²SCAN": {"moving_atoms_with_all_others_held": ["H268"], "harmonic_modes_per_cm": {"start": [435, 1040, 3348], "top": [263, 497, 646], "end": [517, 654, 1970]}, "note": "The top's unstable mode needs atoms that are held here, so it isn't among these, and the top's zero-point term keeps a mode too many.", "zero_point_energy_to_add_eV": {"barrier": {"H": -0.212, "D": -0.15}, "reverse_barrier": {"H": -0.108, "D": -0.076}, "reaction_energy": {"H": -0.104, "D": -0.074}}}, "rates": {"about": "Estimates as (kT/h) exp(−barrier/kT), with any zero-point term above, and with no entropy or tunnelling. They are for atoms that already lie as at that end, so the supply of a reactant isn't in them. A barrier under 0.15 eV has none, nor has a path with no top between its ends, or an end that is held or that lies over a dip. The isotope ratio is from the harmonic partition functions of the modes above. An error of 0.1 eV is a factor of 18 at 125 °C, and of 6 at 400 °C.", "forward at 125 °C": {"log10_per_second": {"HSE06": -9.0, "HISS": -10.0, "LC-ωPBE": -9.3, "r²SCAN": -7.2, "r²SCAN+rVV10": -6.8, "RPBE": -9.0}, "spread_in_decades": 3.2, "rate_over_that_with_D_for_every_moving_H": 4.7}, "forward at 400 °C": {"log10_per_second": {"HSE06": 0.2, "HISS": -0.4, "LC-ωPBE": 0.0, "r²SCAN": 1.3, "r²SCAN+rVV10": 1.5, "RPBE": 0.2}, "spread_in_decades": 1.9, "rate_over_that_with_D_for_every_moving_H": 2.1}, "reverse at 125 °C": {"log10_per_second": {"r²SCAN": 6.6, "r²SCAN+rVV10": 6.8, "RPBE": 7.7}, "spread_in_decades": 1.1, "rate_over_that_with_D_for_every_moving_H": 2.0}, "reverse at 400 °C": {"log10_per_second": {"r²SCAN": 9.4, "r²SCAN+rVV10": 9.5, "RPBE": 10.1}, "spread_in_decades": 0.7, "rate_over_that_with_D_for_every_moving_H": 1.4}}, "electrons_in_HSE06": {"gap of GaN, eV": 3.21, "start": {"iao_charges": {"F267": -0.54, "H268": 0.42, "Ga141": 0.58}, "hirshfeld_spins": {"Ga141": 0.5}, "localised orbitals over the valence edge of GaN": [{"eV": 2.19, "spin": "up", "filling": 1.0, "largest_shares": {"Ga141": 0.43, "H268": 0.1, "N123": 0.09, "N125": 0.08}}, {"eV": 4.4, "spin": "down", "filling": 0.0, "largest_shares": {"Ga141": 0.25, "H268": 0.06, "N125": 0.05, "N123": 0.04}}]}, "top": {"iao_charges": {"F267": -0.54, "H268": 0.11, "Ga141": 1.0}, "hirshfeld_spins": {"H268": 0.49, "N122": 0.14, "Ga148": 0.11}, "localised orbitals over the valence edge of GaN": [{"eV": 2.69, "spin": "down", "filling": 0.0, "largest_shares": {"H268": 0.48, "N122": 0.14, "Ga148": 0.08}}]}, "end": {"iao_charges": {"F267": -0.53, "H268": -0.08, "Ga141": 1.0}, "hirshfeld_spins": {"N122": 0.7}, "localised orbitals over the valence edge of GaN": [{"eV": 2.06, "spin": "down", "filling": 0.0, "largest_shares": {"N122": 0.62}}]}}, "ends_in_HSE06": {"start": [{"atom": "F267", "bonds_angstrom": {"Ga149": 1.776}}, {"atom": "H268", "bonds_angstrom": {"O152": 0.976}}, {"atom": "Ga141", "bonds_angstrom": {"N125": 1.964, "N126": 1.991, "N123": 2.001}, "bond_angles_degrees": [106.2, 106.5, 107.2]}], "end": [{"atom": "F267", "bonds_angstrom": {"Ga141": 1.76}}, {"atom": "H268", "bonds_angstrom": {"Ga136": 1.547}}, {"atom": "Ga141", "bonds_angstrom": {"F267": 1.76, "N125": 1.904, "N123": 1.923, "N126": 1.933}, "bond_angles_degrees": [102.6, 106.5, 108.7, 109.5, 113.3, 116.3]}]}, "near_atoms_in_HSE06_angstrom": {"start": {"H268": [-0.3, 1.82, 0.3], "Ga148": [-0.88, 0.49, -1.71], "H156": [2.15, -0.4, 0.01], "N122": [0.4, -0.88, -2.15], "O152": [-0.84, 1.01, 0.2], "O226": [0.37, -0.85, 2.47], "Ga138": [2.19, -0.3, -1.52], "F267": [-1.44, 3.63, 0.1], "Si201": [-2.26, 1.03, 1.14], "Ga136": [-0.08, -2.71, -1.64], "N123": [-0.42, 2.25, -2.3], "O259": [2.2, 1.13, 2.01], "Ga141": [1.35, 2.74, -1.48], "O228": [-1.37, -2.81, 2.22], "N125": [2.68, 1.48, -2.18], "Ga149": [-1.71, 3.54, -1.65], "O260": [-2.17, 2.25, 2.18], "O153": [-1.02, -4.0, -0.16], "Si197": [3.35, 2.29, 1.81], "N121": [1.42, -3.86, -2.04], "O219": [2.54, 3.67, 1.55], "Ga143": [4.38, 1.98, -1.33], "N133": [-3.52, 3.03, -2.15], "Ga110": [2.67, 1.49, -4.11], "N126": [1.82, 4.53, -2.22], "O154": [0.99, 5.49, 0.33], "N135": [-1.2, 5.33, -2.21], "Ga142": [0.98, -5.69, -1.4], "Ga111": [1.79, 4.52, -4.17], "Ga144": [3.57, 5.06, -1.83]}, "top, those over 0.1 Å from the start": {"H268": [0.0, 0.0, 0.0], "Ga148": [-0.9, 0.51, -1.61], "O152": [-1.52, 1.84, -0.25], "O226": [0.42, -0.76, 2.37], "F267": [1.08, 2.52, 0.06], "Si201": [-2.48, 1.32, 0.96], "N123": [-0.34, 2.18, -2.42], "O259": [2.32, 1.17, 2.09], "Ga141": [1.36, 2.68, -1.68], "O228": [-1.44, -2.59, 2.15], "Ga149": [-1.69, 3.28, -1.61], "O260": [-2.45, 2.55, 2.01], "Si197": [3.4, 2.37, 1.85], "O219": [2.69, 3.81, 1.7], "N135": [-1.23, 5.17, -2.04]}, "end, those over 0.1 Å from the start": {"H268": [0.16, -1.76, -0.26], "Ga148": [-0.94, 0.62, -1.68], "H156": [2.28, -0.34, 0.01], "N122": [0.49, -0.49, -2.27], "O152": [-1.46, 1.78, -0.25], "F267": [1.13, 2.44, 0.02], "Si201": [-2.44, 1.26, 0.95], "Ga136": [-0.14, -2.97, -1.18], "N123": [-0.34, 2.28, -2.45], "O259": [2.31, 1.13, 2.09], "Ga141": [1.38, 2.7, -1.7], "O228": [-1.46, -2.67, 2.15], "Ga149": [-1.69, 3.33, -1.61], "O260": [-2.42, 2.47, 2.01], "O153": [-1.22, -4.24, -0.01], "N121": [1.39, -3.93, -1.96], "O219": [2.66, 3.77, 1.72], "O154": [0.92, 5.37, 0.36], "N135": [-1.23, 5.18, -2.06]}}, "other_routes_in_r²SCAN": ["Its start relaxed to quite another structure.", "Its end relaxed to quite another structure."], "run_times": ["r²SCAN relaxation in our DFT code (266 atoms): 59 s on 16 vCPUs (AMD EPYC).", "r²SCAN single point with a search for lower states in our DFT code, 5 runs (265 to 267 atoms): 203 to 738 s each on 16 vCPUs (AMD EPYC, AMD EPYC 9755, Intel Xeon, Intel Xeon Platinum 8488C).", "sketches of the reaction's routes from a model of springs: 4 s on 2 vCPUs (AMD EPYC).", "searches for saddles and their ends with a learned potential, and not DFT (267 atoms): 162 s on one shared H100.", "r²SCAN single point in our DFT code, 3 runs (267 atoms): 99 to 161 s each on 16 vCPUs (AMD EPYC, Intel Xeon).", "r²SCAN relaxation of a reaction's end in our DFT code, 8 runs (265 to 267 atoms): 128 to 849 s each on 16 vCPUs (AMD EPYC, Intel Xeon, Intel Xeon 6975P-C).", "search of the reaction's routes with the learned potential PET-MAD (267 atoms): 942 s on 16 vCPUs (Intel Xeon).", "r²SCAN elastic band in our DFT code (267 atoms): 8,838 s on 32 vCPUs (AMD EPYC 9755).", "r²SCAN single point with a search for lower states in our DFT code (267 atoms): 15 s on one H100.", "HSE06 relaxation in our DFT code (266 atoms): 371 s on 16 vCPUs (AMD EPYC).", "HSE06 single point with a search for lower states in our DFT code, 2 runs (265 to 266 atoms): 35 to 41 s each on one H200.", "HSE06 relaxation of a reaction's end in our DFT code, 2 runs (267 atoms): 433 to 766 s each on 32 vCPUs (AMD EPYC, Intel Xeon).", "HSE06 elastic band in our DFT code (267 atoms): 14,223 s on 60 vCPUs (Intel Xeon).", "HSE06 single point with a search for lower states in our DFT code, 4 runs (266 to 267 atoms): 1,638 to 2,462 s each on 32 vCPUs (AMD EPYC 9755, Intel Xeon).", "HSE06 relaxation of a reaction's end in our DFT code (265 atoms): 21 s on one H200.", "HSE06 relaxation of a reaction's end in our DFT code (266 atoms): 537 s on 16 vCPUs (AMD EPYC 9755).", "HISS single point with a search for lower states in our DFT code, 4 runs (266 to 267 atoms): 1,496 to 2,342 s each on 32 vCPUs (AMD EPYC 9755, Intel Xeon).", "HISS single point with a search for lower states in our DFT code, 2 runs (265 to 266 atoms): 59 to 93 s each on one H200.", "RPBE single point with a search for lower states in our DFT code, 6 runs (265 to 267 atoms): 104 to 623 s each on 16 vCPUs (AMD EPYC, AMD EPYC 9755, Intel Xeon, Intel Xeon 6975P-C).", "r²SCAN+rVV10 single point with a search for lower states in our DFT code, 6 runs (265 to 267 atoms): 204 to 431 s each on 16 vCPUs (AMD EPYC, AMD EPYC 9755, Intel Xeon, Intel Xeon 6975P-C).", "LC-ωPBE single point with a search for lower states in our DFT code, 4 runs (266 to 267 atoms): 3,386 to 8,265 s each on 32 vCPUs (Intel Xeon).", "LC-ωPBE single point with a search for lower states in our DFT code, 2 runs (265 to 266 atoms): 81 to 87 s each on one H200.", "r²SCAN displacements of hydrogen in our DFT code, 3 runs (267 atoms): 596 to 1,121 s each on 16 vCPUs (Intel Xeon, Intel Xeon Platinum 8488C)."]}